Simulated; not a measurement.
{"formula": "K2Ce2InS6", "space_group": "C2/m", "property": "orbital make-up of the electronic states", "method": {"name": "r²SCAN+rVV10, with Löwdin's projections of the states", "program": "our DFT code", "known_error": "In our tests on 61 crystals, our DFT code and VASP agreed within 0.05 eV on a centre and 1 point on a share nine times in ten, but another choice of orbitals often changes a share by 10 to 60% of itself, and typically moves a centre by 0.1 eV, or by 0.3 for an early metal's d and 0.7 for a metal's p."}, "notes": ["Our DFT code projects the states on free atoms' orbitals, made orthogonal by Löwdin's method, and our own script averages over energy, so counts and shares are approximate.", "A shell's centre is the mean energy of the middle 80% of its filled states, over all its element's atoms, and its marks are the means around their 10% and 90% points. Its count includes its share of the bonds, so a formally empty shell has one too.", "Densities of states are of both spins, and are converged to about 5%, except beside narrow peaks and in dips. Those at the Fermi level are averaged over about 0.1 eV, so beside a steep edge they take in its tail.", "The empty d shell of K isn't projected on, though those of Ca, Sr and Ba are. So the other atoms' figures take in part of that weight, and can read up to about a fifth higher than they would beside one of those three.", "Most metals' empty p shells aren't projected on, so their neighbours' counts and shares take in part of that weight.", "The d shell of Ce is wide enough to take in part of the neighbours' states, so its weight in the filled states and at the Fermi level can be too high.", "These states are calculated without spin–orbit coupling, which would split Ce 4f and In 5p.", "The remaining notes are on the crystal's structure and ground state.", "r²SCAN leaves the 4f electron of trivalent Ce at the Fermi level, which can make an insulator a metal. A partly filled 4f shell has several states in r²SCAN, and a calculation can end in one that is up to 0.1 eV per atom above the lowest.", "r²SCAN+rVV10 can give a metal moments that are too large, or that the real one lacks, and can choose the wrong order."], "caution": "The crystal's structure or ground state is in some doubt; see the notes after the results.", "values": {"filled_shells": {"K 3p": {"electrons_per_atom": 6.0, "centre_eV": -13.79, "lower_mark_eV": -13.9, "upper_mark_eV": -13.5}, "Ce 5d": {"electrons_per_atom": 1.9, "centre_eV": null, "lower_mark_eV": null, "upper_mark_eV": -2.0}, "Ce 4f": {"electrons_per_atom": 1.1, "centre_eV": -0.91, "lower_mark_eV": -2.3, "upper_mark_eV": 0.0}, "In 5s": {"electrons_per_atom": 0.9, "centre_eV": -6.47, "lower_mark_eV": -12.6, "upper_mark_eV": -5.4}, "In 5p": {"electrons_per_atom": 1.5, "centre_eV": null, "lower_mark_eV": null, "upper_mark_eV": -2.9}, "S 3p": {"electrons_per_atom": 4.7, "centre_eV": -2.39, "lower_mark_eV": -3.9, "upper_mark_eV": -1.5}}, "states_at_the_fermi_level_per_eV_per_atom": 0.94, "mean_states_per_eV_per_atom_in_ranges_from_the_fermi_level": {"−1.5 to 0 eV": 0.21, "−0.3 to 0 eV": 0.3, "0 to 0.3 eV": 0.3, "0 to 1.5 eV": 1.47}, "shares_at_the_fermi_level_percent": {"Ce 4f": 99}, "states_at_the_fermi_level_per_eV_per_atom_of_its_element": {"Ce 5d": 0.007, "Ce 4f": 5.13, "In 5s": 0.0, "In 5p": 0.0, "S 3p": 0.004}}, "structure": {"cell": {"a": 6.96, "b": 12.03, "c": 7.768, "beta": 107.14}, "sites": [["K", "4g", 0, 0.1671, 0], ["Ce", "4h", 0, 0.3334, 0.5], ["In", "2c", 0, 0, 0.5], ["S", "4i", 0.248, 0, 0.3027], ["S", "8j", 0.2287, 0.1635, 0.701]], "relaxed_in": "r²SCAN+rVV10", "starting_structure": "a calculated one from the Alexandria database"}, "ground_state": {"method": "r²SCAN+rVV10", "program": "our DFT code", "energy_above_hull_meV_per_atom": 72, "magnetic_order": "ferromagnetic", "kind_of_order_is_decided_in_this_method": false}, "notes_on_the_results": {"notes": ["Part of Ce 5d lies far down, among the s bands, which pull its lower mark down to −12.2 eV, and can pull its centre too, which comes out at −4.07 eV, so neither is given as a value.", "Part of In 5p lies far down, among the s bands, which pull its lower mark down to −12.3 eV, and can pull its centre too, which comes out at −6.15 eV, so neither is given as a value.", "Energies are from the Fermi level, and states are counted down to −12 eV, or −17 for K 3p, Ce 5d, In 5s, In 5p and S 3p. A shell may have gaps between its marks, so its centre is a mean and needn't be a level. Weight in a distant band can pull a mark far out, and the centre too.", "Within 1.5 eV of the Fermi level the density of states, per eV and atom and averaged over about 0.1 eV, is highest (5.43) at +1.20 eV. It stays above half of that from +1.07 to +1.33 eV. Unaveraged, it is under 0.002, as in a gap or a very light band, from about −1.33 to −0.07 eV.", "The remaining notes are on the crystal's structure and ground state.", "The magnetic order is undecided, since the lowest states are too close to rank with confidence.", "The ground state's Fermi level lies less than 0.1 eV above a gap of about 1.3 eV, with 1 electron between them for every 11 atoms, and less than 0.1 eV below a gap of about 0.6 eV, with 1 hole between them for every 11 atoms."]}, "run_times": {"this_property": ["Our DFT code, r²SCAN+rVV10 single point with density of states (11 atoms, 180 k-points, 1,089-point k-mesh for the density of states, spin-polarised): 3.7 min on 16 vCPUs (Intel Xeon)."]}}